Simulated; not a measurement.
{"material": "amorphous In₄₃Sn₂₉Al₂₈ oxide", "family": "amorphous oxide semiconductors", "design": {"base": "In", "second": "Al", "second_percent": 28, "third": "Sn", "third_percent": 29, "fourth": null, "fourth_percent": 0}, "nominal_atomic_percent": {"Al": 10.59, "In": 16.26, "O": 62.19, "Sn": 10.96}, "method": "One cell of this glass, which learned potentials quenched from the melt and DFT then relaxed. One cell's values scatter about the glass's. Springs kept the hot anions from pairing. So fast a quench leaves more disorder than a real glass has, and the composition may really crystallise or unmix. VASP then calculated the cells in r²SCAN+rVV10 at one k-point, without spin. A cell counts as relaxed if no force is over 0.15 eV/Å. A learned potential proposes how the ions follow a strain or a field, and directions in which it slides are pinned. That can leave one cell's modulus a fifth too high. The moduli are Voigt's averages, an upper bound. Neighbours are counted within 1.32 times the cation's usual distance to its three nearest anions, and their means are over the cations. The mean bond length averages each kind of bond's median. The formation energy is from the elements' crystals and molecules, whose runs had their own cutoff and k-meshes, with no correction. The electrons' responses are plain r²SCAN's. The spectrum is of independent electrons on a finer mesh, with the empty bands raised by HSE06's shift. Tauc's line is fitted where α is 30,000 to 200,000 per cm, and no gap is given where it ends well below the cells' lowest transitions. The index is at 633 nm, from ε∞ in a finite field, with that spectrum's dispersion.", "check_against_measurements": {"summary": "Against measurements on dense films and bulk glasses of oxides and oxynitrides, this method's mean error, and its root-mean-square error in a change, were: density 1% low and 5% (45 cases); Young's modulus 18% low and 21% (29 cases); index 1% high and 3% (34 cases); dielectric constant κ 3% low and 37% (76 cases); Tauc gap 13% low and 23% (31 cases, and 1 with no value). Over amorphous materials of all sorts, they were 1% high and 2% for 50 bond lengths, and 1% high and 13% for 53 coordination numbers. No formation energy or thermal conductivity was compared.", "properties": {"density": {"bar": "met", "least_change_taken_as_resolved": "12%"}, "Young's modulus": {"bar": "missed, with an error in a change of 21% (23% among films), against a bar of 11% and 64% for predicting no change", "least_change_taken_as_resolved": "26%"}, "refractive index": {"bar": "missed, with an error in a change of 4.1% among films, against a bar of 3.5% and 19% for predicting no change", "least_change_taken_as_resolved": "7%"}, "dielectric constant κ": {"bar": "missed, with an error in a change of 37% (45% among films), against a bar of 15% and 90% for predicting no change", "least_change_taken_as_resolved": "57%"}, "mean bond length": {"bar": "missed, with an error in a change of 2.7% among films, against a bar of 2% and 22% for predicting no change", "least_change_taken_as_resolved": "4%"}, "mean coordination number": {"bar": "missed, with an error in a change of 13% (15% among films), against a bar of 10% and 69% for predicting no change", "least_change_taken_as_resolved": "17%"}}}, "atoms_in_the_cell": {"Al": 11, "In": 17, "O": 64, "Sn": 11}, "density_g_per_cm3": 5.95, "youngs_modulus_gpa": 112.187, "mean_coordination": 5.333, "mean_bond_length_angstrom": 2.033, "formation_energy_ev_per_atom": -2.162, "bulk_modulus_gpa": 101.456, "shear_modulus_gpa": 42.634, "failures": [], "structure_from_the_learned_potential": {"cubic_cell_side_angstrom": 10.869, "positions_angstrom": {"Al": [[0.463, 9.143, 6.252], [9.637, 10.758, 0.988], [3.55, 4.564, 6.253], [4.208, 4.454, 9.499], [6.842, 2.313, 7.298], [10.583, 0.433, 3.758], [0.902, 1.593, 10.703], [5.548, 9.139, 5.014], [2.11, 7.03, 4.323], [3.458, 1.49, 1.935], [7.737, 2.713, 4.291]], "In": [[1.705, 2.908, 4.515], [9.603, 3.868, 6.967], [8.91, 1.219, 9.143], [3.243, 10.136, 10.668], [4.602, 1.601, 5.129], [0.714, 1.268, 7.263], [0.119, 8.071, 1.907], [9.877, 5.749, 3.977], [1.816, 6.648, 7.329], [5.8, 10.084, 8.084], [6.15, 1.685, 10.704], [10.724, 9.169, 9.221], [9.03, 7.246, 7.158], [5.362, 4.23, 2.29], [2.707, 10.079, 4.561], [7.615, 8.734, 10.372], [2.605, 7.085, 10.346]], "O": [[5.895, 8.548, 6.682], [5.152, 2.449, 7.021], [9.297, 4.232, 0.406], [4.944, 9.644, 3.231], [9.043, 5.269, 8.769], [6.924, 0.554, 6.922], [1.18, 6.469, 0.926], [1.745, 1.694, 9.139], [3.977, 8.348, 0.612], [5.86, 8.368, 9.303], [4.904, 5.628, 6.4], [1.024, 3.513, 0.417], [4.221, 0.148, 9.043], [7.136, 9.828, 4.495], [2.246, 5.631, 5.605], [10.297, 2.921, 8.785], [6.947, 8.827, 1.597], [3.554, 7.015, 8.441], [10.248, 1.643, 0.902], [7.879, 6.688, 4.025], [0.694, 10.571, 5.029], [2.574, 8.49, 3.214], [1.197, 5.75, 9.143], [8.994, 1.053, 4.365], [10.495, 10.145, 2.442], [0.487, 1.891, 3.205], [3.646, 3.499, 4.875], [5.78, 5.237, 9.144], [9.544, 8.998, 5.851], [0.893, 10.145, 7.646], [7.387, 2.756, 8.963], [2.012, 8.279, 5.744], [7.152, 0.084, 9.719], [10.486, 0.233, 10.084], [4.495, 2.74, 9.855], [0.154, 7.77, 7.554], [0.433, 7.225, 3.847], [2.693, 1.497, 6.48], [8.712, 8.766, 8.586], [3.175, 6.051, 3.003], [5.145, 7.469, 4.417], [5.006, 0.761, 1.342], [0.359, 2.953, 6.065], [7.967, 0.528, 1.418], [6.574, 3.602, 0.683], [2.266, 0.856, 0.793], [7.843, 3.078, 6.077], [5.728, 6.266, 2.079], [9.475, 0.876, 7.195], [4.46, 10.422, 5.664], [3.118, 1.092, 3.613], [7.593, 6.594, 0.019], [0.77, 4.435, 3.026], [9.9, 5.651, 6.025], [1.576, 8.914, 10.374], [6.378, 4.173, 4.107], [7.234, 6.284, 6.873], [3.272, 4.101, 7.972], [9.589, 9.006, 0.369], [3.535, 3.278, 2.001], [9.517, 6.537, 2.029], [6.358, 1.604, 3.8], [3.531, 5.238, 0.062], [8.942, 3.73, 3.421]], "Sn": [[6.576, 10.685, 2.638], [10.271, 3.235, 2.028], [3.527, 1.953, 8.25], [4.355, 7.781, 2.488], [8.443, 10.644, 5.83], [10.707, 4.595, 9.888], [2.219, 4.876, 1.617], [7.617, 6.986, 2.01], [5.534, 6.925, 7.927], [7.546, 4.745, 10.125], [6.358, 5.953, 5.058]]}}, "structure_relaxed_by_dft": {"cubic_cell_side_angstrom": 10.851, "positions_angstrom": {"Al": [[0.462, 9.127, 6.247], [9.61, 10.745, 0.978], [3.539, 4.559, 6.244], [4.208, 4.433, 9.491], [6.837, 2.322, 7.289], [10.572, 0.434, 3.751], [0.897, 1.591, 10.684], [5.556, 9.116, 5.006], [2.095, 7.016, 4.304], [3.441, 1.477, 1.938], [7.729, 2.711, 4.284]], "In": [[1.71, 2.909, 4.505], [9.598, 3.87, 6.957], [8.901, 1.217, 9.13], [3.235, 10.116, 10.653], [4.609, 1.599, 5.129], [0.717, 1.259, 7.241], [0.135, 8.065, 1.874], [9.857, 5.748, 3.959], [1.813, 6.642, 7.308], [5.78, 10.071, 8.049], [6.157, 1.677, 10.702], [10.704, 9.149, 9.211], [9.009, 7.231, 7.146], [5.351, 4.211, 2.297], [2.712, 10.061, 4.571], [7.588, 8.724, 10.341], [2.605, 7.069, 10.324]], "O": [[5.936, 8.518, 6.663], [5.146, 2.443, 7.024], [9.279, 4.231, 0.411], [4.93, 9.629, 3.24], [9.037, 5.282, 8.758], [6.915, 0.565, 6.899], [1.161, 6.432, 0.903], [1.743, 1.689, 9.122], [3.974, 8.328, 0.61], [5.826, 8.361, 9.288], [4.882, 5.632, 6.395], [1.026, 3.496, 0.42], [4.195, 0.13, 9.016], [7.136, 9.811, 4.476], [2.236, 5.618, 5.583], [10.282, 2.921, 8.78], [6.934, 8.822, 1.6], [3.545, 7.029, 8.419], [10.214, 1.643, 0.895], [7.861, 6.685, 4.023], [0.69, 10.562, 5.034], [2.569, 8.482, 3.2], [1.212, 5.727, 9.116], [8.979, 1.057, 4.349], [10.47, 10.132, 2.433], [0.494, 1.889, 3.195], [3.656, 3.498, 4.865], [5.767, 5.226, 9.134], [9.53, 8.977, 5.84], [0.902, 10.119, 7.645], [7.386, 2.77, 8.949], [2.006, 8.262, 5.727], [7.132, 0.09, 9.682], [10.476, 0.23, 10.069], [4.498, 2.722, 9.849], [0.148, 7.755, 7.553], [0.422, 7.229, 3.822], [2.697, 1.488, 6.462], [8.683, 8.767, 8.555], [3.155, 6.042, 2.991], [5.135, 7.453, 4.413], [4.985, 0.743, 1.337], [0.365, 2.954, 6.053], [7.933, 0.539, 1.394], [6.568, 3.597, 0.692], [2.247, 0.843, 0.8], [7.836, 3.08, 6.065], [5.717, 6.247, 2.08], [9.463, 0.879, 7.181], [4.476, 10.395, 5.681], [3.118, 1.081, 3.62], [7.564, 6.588, 0.015], [0.765, 4.432, 3.027], [9.885, 5.646, 6.007], [1.552, 8.891, 10.408], [6.374, 4.157, 4.111], [7.227, 6.235, 6.877], [3.269, 4.093, 7.963], [9.553, 8.996, 0.361], [3.521, 3.263, 2.007], [9.5, 6.535, 2.008], [6.348, 1.607, 3.781], [3.531, 5.221, 0.066], [8.919, 3.729, 3.406]], "Sn": [[6.555, 10.669, 2.632], [10.256, 3.23, 2.024], [3.522, 1.941, 8.241], [4.35, 7.767, 2.486], [8.434, 10.624, 5.82], [10.692, 4.597, 9.879], [2.212, 4.856, 1.613], [7.601, 6.982, 2.007], [5.529, 6.908, 7.921], [7.537, 4.736, 10.106], [6.348, 5.936, 5.06]]}}, "run_times": ["melt and quench on the learned potential PET-MAD-S 1.6 (with VASP's single points, to correct its pressure), 6 runs (98 to 103 atoms): 2,499 to 4,678 s each on 16 vCPUs (AMD EPYC, Intel Xeon).", "r²SCAN+rVV10 relaxation in VASP, 6 runs (98 to 103 atoms): 428 to 1,767 s each on 16 vCPUs (AMD EPYC, Intel Xeon).", "r²SCAN response to a field in VASP, 4 runs (98 to 103 atoms): 1,107 to 2,521 s each on 16 vCPUs (AMD EPYC, Intel Xeon).", "r²SCAN+rVV10 force constants in VASP, 4 runs (98 to 103 atoms): 603 to 857 s each on 16 vCPUs (AMD EPYC, Intel Xeon).", "r²SCAN+rVV10 elastic constants in VASP, 6 runs (98 to 103 atoms): 1,059 to 1,905 s each on 16 vCPUs (AMD EPYC, Intel Xeon).", "HSE06 levels in VASP, 4 runs (98 to 103 atoms): 210 to 343 s each on 16 vCPUs (AMD EPYC, Intel Xeon).", "r²SCAN optical spectrum in VASP, 4 runs (98 to 103 atoms): 974 to 1,463 s each on 16 vCPUs (AMD EPYC)."]}